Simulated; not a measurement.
{"material": "amorphous SiO₂/largely crystalline HfO₂ with an oxide layer of 75% Ge and 25% Mg", "family": "dipole layers between amorphous silica and largely crystalline hafnia", "design": {"dopant": "Mg", "codopant": "Ge", "share": 75}, "added_cations_1e14_per_cm2": {"Ge": 5.44, "Mg": 1.81}, "method": "Learned potentials made this structure. NEP89 quenched the two films, and PET-MAD relaxed them, and then, with every mass set to 25 u, melted the middle of the stack at 5000 K, held it at 3200 K for 4.5 ps, cooled it to 1400 K in 9 ps and then to 100 K, and relaxed it. r²SCAN at 500 eV (PAW, Γ point, dipole correction) then relaxed it for up to 12 steps, towards 0.12 eV/Å. Atoms tagged 0 stayed where the potentials put them, and those tagged 2 moved as one body. The undoped stacks' and crystalline oxides' values were calculated beforehand in the DFT code, with the same PAW files. A threshold shift is the vacuum step of a blank, which is the same stack with a layer of HfO₂, less this stack's.", "check_against_measurements": "This method missed its check: for six elements, differences between mean shifts were 0.32 V off, where 0.25 was allowed and predicting no change gives 0.44. That supports a large change's direction, and not its size. The other quantities are unchecked. No measured shift was compared for Ge.", "limits": "There is no silicon channel, gate metal or fixed charge, and the layer was put at the interface by hand. The potentials have no explicit long-range electrostatics. PET-MAD's energies favour large dipoles more than r²SCAN's do, so it probably exaggerates differences between layers. The slab's free faces can set its gap. The melt's height is fixed by an assumed volume for each oxide, which the added thickness mostly repeats.", "note": "This is one small glass. Its step scatters from glass to glass by 0.6 to 1.2 V, depending on the layer, so only the mean of many is a prediction. A state's shares are as the DFT code divides it among the atoms, and another division would give other shares.", "zero_of_the_shifts": "The blank only adds HfO₂ to HfO₂, which should shift nothing, yet its vacuum step lies 0.26 ± 0.05 V from that of the stack with no layer, for an unknown cause. So the zero of these shifts is unsure by about that much, and those from the blank were mostly more negative than the measured ones. This layer's mean shift is negative from the blank and positive from the stack with no layer, so the calculation doesn't show which way it moves a threshold.", "threshold_shift_of_all_cells_V": {"mean": -0.193, "standard_error": 0.07, "cells": 127, "mean_from_the_stack_with_no_layer": 0.063}, "r2SCAN": {"vacuum_step_hafnia_less_silica_eV": -0.703, "slab_gap_eV": 3.689, "highest_filled_state_shares": {"Si": 0.0, "O": 0.95, "Hf": 0.05, "Mg": 0.0, "Ge": 0.0}, "lowest_empty_state_shares": {"Si": 0.04, "O": 0.61, "Hf": 0.03, "Mg": 0.02, "Ge": 0.3}, "threshold_shift_V": -0.701, "largest_force_left_eV_per_angstrom": 0.079, "dopants": {"Ge": {"effective_coordination_number": 4.22, "oxygen_bond_angstrom": 1.782, "share_of_its_oxygens_on_Si": 0.33, "share_of_its_oxygens_on_Hf": 0.33}, "Mg": {"effective_coordination_number": 3.76, "oxygen_bond_angstrom": 2.04, "share_of_its_oxygens_on_Si": 0.44, "share_of_its_oxygens_on_Hf": 0.33}}, "Si_O_Si_bridges": 44, "oxygens_on_one_Si": 8, "O_O_bonds": 0}, "structure_from_the_learned_potentials": {"cell_angstrom": [10.5, 10.5, 29.0], "elements": "Si O Si O O Si Si O Si O O O O Si O Si O O O O Si O Si O O Si Si Si O O O O Si O O Si O O O Si O O O Si O Si O O O O O O O Si Si O O O O O O O Si Si Si O Si O O Si O O O Hf O O O Hf Hf O Hf O O O O O O O O O O Hf O O O Hf O O O Hf O O O O O Hf O O O Hf O Hf O Hf Hf O Hf O O O O O Hf Hf O Hf Hf O O O Hf O Hf Hf O O Hf O O O Hf O Hf Hf O Mg Ge Ge O Ge O O Mg O Ge O O O O Ge Ge O O O O O", "tags": "0000110001101111111110100001111010101101010011010100110011100000000011001221112122121221222111111121221122212212212212111222111122122112212221111111111111111111111111", "positions_angstrom": [[4.75, 7.036, 8.779], [2.42, 5.132, 6.033], [0.911, 1.338, 6.298], [9.968, 1.146, 5.529], [8.145, 1.609, 12.215], [7.322, 5.657, 9.474], [4.015, 5.354, 6.411], [6.361, 6.863, 8.989], [9.177, 10.267, 5.962], [2.17, 8.732, 9.593], [4.538, 9.091, 14.846], [8.077, 5.046, 8.132], [4.371, 4.787, 12.189], [4.467, 0.336, 11.316], [6.414, 4.809, 10.552], [1.211, 8.718, 12.918], [2.278, 4.207, 10.868], [0.332, 9.573, 11.888], [4.616, 0.949, 9.8], [4.012, 6.982, 10.198], [1.445, 4.648, 9.547], [4.184, 5.686, 8.02], [3.149, 8.205, 10.766], [8.884, 2.545, 8.244], [4.571, 6.675, 5.623], [6.017, 2.934, 6.386], [1.333, 4.062, 6.627], [7.395, 0.543, 11.302], [2.33, 7.88, 12.091], [8.541, 6.131, 10.419], [4.309, 9.232, 11.188], [9.097, 10.41, 7.602], [0.596, 6.007, 13.505], [2.568, 8.235, 5.642], [5.952, 0.276, 12.052], [8.727, 3.839, 7.271], [0.058, 6.116, 11.962], [7.128, 1.106, 9.807], [7.56, 3.459, 6.181], [9.771, 9.597, 10.68], [10.188, 4.301, 6.634], [9.063, 7.942, 16.248], [1.618, 2.688, 5.792], [0.97, 7.788, 8.995], [1.419, 6.267, 9.241], [9.633, 5.156, 11.084], [4.386, 8.223, 7.719], [6.605, 4.099, 13.12], [6.209, 0.022, 7.638], [9.902, 0.565, 9.972], [0.701, 8.116, 7.46], [10.209, 9.089, 5.442], [10.392, 4.35, 9.895], [2.866, 4.333, 12.418], [6.171, 10.5, 6.008], [0.667, 1.459, 7.898], [10.114, 8.325, 9.744], [6.129, 6.73, 12.576], [8.222, 9.636, 11.235], [5.818, 1.536, 5.547], [7.659, 10.104, 5.432], [1.819, 3.884, 8.148], [4.148, 8.184, 6.096], [5.887, 1.155, 8.748], [1.2, 8.951, 6.156], [4.926, 4.071, 5.994], [9.696, 1.158, 8.488], [5.078, 9.391, 5.507], [9.363, 10.07, 13.976], [5.909, 5.222, 12.1], [1.77, 10.483, 6.168], [5.759, 2.565, 7.957], [6.742, 7.836, 19.887], [4.335, 2.577, 23.144], [0.335, 9.58, 21.555], [6.721, 4.298, 19.978], [9.066, 0.493, 16.223], [5.528, 9.577, 19.307], [7.001, 7.827, 22.041], [1.332, 9.703, 18.089], [4.338, 6.075, 23.142], [3.192, 0.827, 23.565], [6.754, 0.814, 19.845], [5.634, 7.825, 23.513], [4.233, 4.357, 19.708], [0.337, 6.079, 21.555], [5.585, 9.579, 21.557], [1.527, 4.364, 19.877], [0.382, 4.326, 23.51], [8.111, 2.577, 21.752], [8.113, 6.077, 21.75], [2.79, 4.326, 18.294], [3.908, 2.642, 17.906], [6.181, 0.283, 17.296], [6.722, 5.89, 18.009], [5.286, 6.165, 19.405], [8.531, 9.561, 18.305], [9.497, 0.905, 19.605], [8.441, 4.327, 23.563], [0.109, 6.031, 19.455], [5.582, 2.578, 21.556], [3.193, 7.828, 23.564], [1.457, 2.641, 17.885], [1.468, 7.737, 19.845], [0.332, 2.576, 21.552], [9.587, 2.576, 23.14], [3.191, 4.328, 23.568], [1.552, 0.99, 19.899], [5.633, 4.326, 23.512], [9.59, 9.576, 23.143], [9.218, 2.713, 17.869], [9.586, 6.076, 23.14], [0.385, 0.828, 23.512], [8.0, 4.299, 18.406], [1.75, 4.327, 22.039], [2.863, 9.578, 21.753], [2.662, 0.933, 18.176], [5.586, 6.076, 21.556], [1.332, 6.056, 17.788], [9.455, 7.703, 19.601], [6.072, 8.308, 17.514], [8.444, 0.829, 23.567], [4.337, 9.577, 23.142], [7.0, 0.827, 22.042], [4.181, 8.047, 19.482], [10.382, 9.567, 19.474], [7.997, 7.574, 18.132], [9.244, 5.9, 17.788], [2.86, 2.578, 21.754], [2.864, 6.076, 21.753], [5.329, 2.557, 19.416], [5.633, 0.829, 23.514], [1.75, 0.826, 22.038], [2.61, 7.814, 18.117], [2.08, 8.061, 16.107], [8.112, 9.577, 21.759], [1.752, 7.827, 22.039], [2.878, 0.837, 15.468], [8.443, 7.824, 23.567], [0.384, 7.828, 23.511], [6.999, 4.327, 22.039], [9.47, 4.333, 19.82], [8.015, 1.059, 18.104], [0.123, 2.604, 19.422], [4.213, 0.668, 19.47], [5.848, 8.452, 13.304], [2.386, 1.383, 13.772], [8.648, 9.387, 15.426], [6.721, 2.736, 17.984], [8.034, 3.165, 13.022], [1.968, 9.79, 13.883], [2.822, 3.036, 13.395], [0.024, 6.51, 16.223], [3.822, 6.087, 17.917], [9.636, 1.227, 14.609], [10.345, 5.35, 14.722], [6.938, 9.251, 14.978], [0.528, 7.634, 13.878], [2.104, 5.458, 13.29], [5.611, 9.467, 16.277], [2.871, 9.486, 15.471], [3.78, 9.654, 17.221], [3.299, 0.86, 12.27], [9.19, 4.027, 12.12], [8.542, 2.59, 14.601], [0.65, 1.75, 13.985]]}, "structure_after_r2SCAN": {"cell_angstrom": [10.5, 10.5, 29.0], "elements": "Si O Si O O Si Si O Si O O O O Si O Si O O O O Si O Si O O Si Si Si O O O O Si O O Si O O O Si O O O Si O Si O O O O O O O Si Si O O O O O O O Si Si Si O Si O O Si O O O Hf O O O Hf Hf O Hf O O O O O O O O O O Hf O O O Hf O O O Hf O O O O O Hf O O O Hf O Hf O Hf Hf O Hf O O O O O Hf Hf O Hf Hf O O O Hf O Hf Hf O O Hf O O O Hf O Hf Hf O Mg Ge Ge O Ge O O Mg O Ge O O O O Ge Ge O O O O O", "tags": "0000110001101111111110100001111010101101010011010100110011100000000011001221112122121221222111111121221122212212212212111222111122122112212221111111111111111111111111", "positions_angstrom": [[4.75, 7.036, 8.779], [2.42, 5.132, 6.033], [0.911, 1.338, 6.298], [9.968, 1.146, 5.529], [8.139, 1.782, 12.101], [7.371, 5.698, 9.462], [4.015, 5.354, 6.411], [6.361, 6.863, 8.989], [9.177, 10.267, 5.962], [2.174, 8.728, 9.586], [4.803, 9.36, 14.62], [8.077, 5.046, 8.132], [4.452, 5.081, 12.118], [4.538, 0.382, 11.274], [6.544, 4.843, 10.585], [1.348, 8.861, 12.913], [2.394, 4.256, 10.819], [0.489, 9.628, 11.805], [4.633, 1.055, 9.792], [4.012, 6.999, 10.191], [1.48, 4.657, 9.542], [4.184, 5.686, 8.02], [3.21, 8.269, 10.735], [8.884, 2.545, 8.244], [4.571, 6.675, 5.623], [6.017, 2.934, 6.386], [1.333, 4.062, 6.627], [7.46, 0.602, 11.282], [2.513, 8.034, 12.145], [8.629, 6.231, 10.318], [4.405, 9.304, 10.997], [9.097, 10.41, 7.602], [0.675, 6.118, 13.416], [2.568, 8.235, 5.642], [6.021, 0.276, 12.028], [8.727, 3.839, 7.271], [0.139, 6.252, 11.877], [7.16, 1.054, 9.762], [7.56, 3.459, 6.181], [9.836, 9.636, 10.693], [10.188, 4.301, 6.634], [9.363, 8.186, 16.044], [1.618, 2.688, 5.792], [0.97, 7.788, 8.995], [1.407, 6.266, 9.213], [9.684, 5.268, 11.054], [4.386, 8.223, 7.719], [6.594, 4.204, 13.145], [6.209, 0.022, 7.638], [9.91, 0.603, 9.979], [0.701, 8.116, 7.46], [10.209, 9.089, 5.442], [10.444, 4.343, 9.953], [3.009, 4.471, 12.343], [6.171, 10.5, 6.008], [0.667, 1.459, 7.898], [10.126, 8.369, 9.735], [6.344, 6.872, 12.498], [8.306, 9.697, 11.311], [5.818, 1.536, 5.547], [7.659, 10.104, 5.432], [1.819, 3.884, 8.148], [4.148, 8.184, 6.096], [5.887, 1.155, 8.748], [1.2, 8.951, 6.156], [4.926, 4.071, 5.994], [9.696, 1.158, 8.488], [5.078, 9.391, 5.507], [9.603, 10.344, 13.779], [6.02, 5.367, 12.092], [1.77, 10.483, 6.168], [5.759, 2.565, 7.957], [7.065, 8.073, 19.643], [4.664, 2.83, 22.884], [0.664, 9.834, 21.296], [7.039, 4.558, 19.72], [9.407, 0.692, 16.057], [5.846, 9.818, 19.079], [7.33, 8.08, 21.781], [1.628, 9.938, 17.799], [4.666, 6.329, 22.883], [3.521, 1.081, 23.306], [7.066, 1.068, 19.594], [5.963, 8.079, 23.254], [4.552, 4.592, 19.449], [0.666, 6.332, 21.296], [5.914, 9.833, 21.298], [1.853, 4.604, 19.619], [0.711, 4.58, 23.251], [8.44, 2.83, 21.492], [8.442, 6.331, 21.491], [3.116, 4.565, 18.037], [4.227, 2.876, 17.653], [6.498, 0.558, 17.003], [7.042, 6.14, 17.761], [5.618, 6.399, 19.157], [8.819, 9.811, 18.096], [9.814, 1.163, 19.356], [8.77, 4.581, 23.304], [0.428, 6.274, 19.216], [5.911, 2.832, 21.297], [3.522, 8.081, 23.305], [1.776, 2.882, 17.622], [1.796, 7.988, 19.6], [0.661, 2.829, 21.293], [9.915, 2.829, 22.88], [3.519, 4.581, 23.308], [1.864, 1.221, 19.629], [5.961, 4.58, 23.253], [9.918, 9.83, 22.884], [9.538, 2.958, 17.612], [9.915, 6.329, 22.881], [0.714, 1.082, 23.253], [8.323, 4.549, 18.158], [2.079, 4.581, 21.78], [3.192, 9.832, 21.494], [2.975, 1.176, 17.911], [5.914, 6.33, 21.296], [1.658, 6.286, 17.558], [9.791, 7.958, 19.361], [6.391, 8.564, 17.279], [8.772, 1.082, 23.308], [4.666, 9.831, 22.882], [7.329, 1.081, 21.782], [4.511, 8.286, 19.251], [10.702, 9.828, 19.22], [8.314, 7.825, 17.914], [9.566, 6.156, 17.572], [3.189, 2.832, 21.495], [3.193, 6.33, 21.494], [5.641, 2.794, 19.159], [5.962, 1.082, 23.255], [2.078, 1.08, 21.779], [2.946, 8.025, 17.905], [2.433, 8.192, 15.891], [8.441, 9.831, 21.5], [2.08, 8.081, 21.78], [3.114, 1.037, 15.341], [8.772, 8.078, 23.307], [0.713, 8.082, 23.252], [7.328, 4.581, 21.78], [9.788, 4.575, 19.574], [8.321, 1.312, 17.871], [0.444, 2.852, 19.16], [4.533, 0.904, 19.199], [6.125, 8.66, 13.14], [2.571, 1.57, 13.697], [8.923, 9.616, 15.225], [7.032, 2.989, 17.74], [8.034, 3.295, 12.982], [2.032, 9.979, 13.873], [3.16, 3.167, 13.291], [0.321, 6.753, 16.037], [4.157, 6.327, 17.679], [9.874, 1.471, 14.471], [10.446, 5.476, 14.647], [7.226, 9.456, 14.755], [0.644, 7.747, 13.827], [2.163, 5.529, 13.208], [5.901, 9.718, 16.051], [3.146, 9.672, 15.318], [4.096, 9.862, 16.999], [3.376, 0.898, 12.219], [9.167, 4.252, 12.158], [8.674, 2.735, 14.502], [0.865, 2.047, 13.841]]}, "run_times": ["melt and quench of 2 cells with the learned potential PET-MAD, 64 runs (166 atoms): 1,960 to 6,501 s each on 4 vCPUs (AMD EPYC, Intel Xeon).", "r²SCAN relaxation, 128 runs (166 atoms): 92 to 930 s each on 16 vCPUs (AMD EPYC, Intel Xeon).", "HSE06 single point, 4 runs (166 atoms): 463 to 975 s each on 16 vCPUs (AMD EPYC, Intel Xeon)."]}